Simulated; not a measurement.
{"formula": "Co2SiO4", "space_group": "Pnma", "property": "relaxed structure and ground state", "method": {"name": "r²SCAN0", "program": "dft", "in_general": "The crystal is relaxed with density functional theory in a plane-wave PAW code, using r²SCAN0, a hybrid of r²SCAN with a quarter of exact exchange, with spin. DFT starts from a learned potential's guess (PET-MAD or PET-OMat) where that lies near the starting structure, and from the starting structure too where the guess goes far. A few collinear magnetic orders are tried wherever a moment survives, and the relaxation keeps the starting symmetry unless such an order lowers it. All this is at 0 K, for perfectly ordered crystals, without zero-point energy, spin–orbit coupling, a Hubbard U or long-range dispersion forces. Here r²SCAN relaxes each crystal first and searches its magnetic orders. r²SCAN0 then relaxes it again on a coarser k-mesh, and its energy is corrected to the usual mesh by the change that r²SCAN shows between the two. In HSE06, where we tested it, that leaves an error of about 2 meV per atom in an insulator, and up to 20 in a metal. Where both functionals give a crystal no moments and a gap of over 0.15 eV, and r²SCAN shows that the coarser mesh displaces its structure, that is corrected in the same way.", "caveats": ["The hcp Co that was compared keeps the crystal's symmetry. In our tests in HSE06, a state of its d orbitals with lower symmetry lay up to 0.11 eV per atom below that, though still above fcc Co."]}, "notes": ["The hcp Co that was compared keeps the crystal's symmetry. In our tests in HSE06, a state of its d orbitals with lower symmetry lay up to 0.11 eV per atom below that, though still above fcc Co."], "values": {"volume_Å3_per_atom": 10.4, "density_g_per_cm3": 4.79, "formation_energy_eV_per_atom": -2.406, "band_gap_eV": 5.57, "least_direct_gap_eV": 5.67, "magnetic_order": "ferrimagnetic", "net_spin_moment_μB_per_formula_unit": 1.5, "largest_atomic_spin_moment_μB": 2.66}, "structure": {"cell": {"a": 10.213, "b": 5.983, "c": 4.765}, "sites": [["Co", "4a", 0, 0, 0], ["Co", "4c", 0.2246, 0.25, 0.492], ["Si", "4c", 0.4057, 0.25, 0.9271], ["O", "4c", 0.0523, 0.25, 0.7149], ["O", "4c", 0.4079, 0.25, 0.2656], ["O", "8d", 0.1631, 0.5338, 0.2805]], "relaxed_in": "r²SCAN0", "starting_structure": "a measured one from the Crystallography Open Database", "before_relaxation": {"space_group": "Pnma", "cell": {"a": 10.3, "b": 6.003, "c": 4.782}, "sites": [["Co", "4a", 0, 0, 0], ["Co", "4c", 0.2235, 0.25, 0.4914], ["Si", "4c", 0.4051, 0.25, 0.9282], ["O", "4c", 0.0513, 0.25, 0.7156], ["O", "4c", 0.408, 0.25, 0.2671], ["O", "8d", 0.1642, 0.5336, 0.2817]]}}, "measured": ["Measured at 300 K: a = 10.300 Å, b = 6.003 Å and c = 4.782 Å (Sazonov et al., Acta Crystallographica B, 2008; COD 2104226). The relaxed volume is 1.5% smaller. In the measured cell, the relaxed fractional coordinates put every atom within 0.02 Å of its measured place."], "notes_on_the_results": {"notes": ["Relaxed Co₂SiO₄: space group Pnma, 28 atoms in the primitive cell, 10.40 Å³ per atom, 4.79 g/cm³", "Neighbours: Co1 has 6 O (4 at 2.09 and 2 at 2.15 Å) [CoO₆ octahedron, angles 74 to 106°]. Co2 has 6 O at 2.06 to 2.21 Å [CoO₆ octahedron, angles 72 to 110°]. Si has 4 O (1 at 1.61, 2 at 1.63 and 1 at 1.64 Å) [SiO₄ tetrahedron, angles 103 to 116°]. O1 has 1 Si at 1.64 Å and 3 Co (1 at 2.06 and 2 at 2.09 Å). O2 has 1 Si at 1.61 Å and 3 Co (2 at 2.09 and 1 at 2.16 Å). O3 has 1 Si at 1.63 Å and 3 Co (1 at 2.07, 1 at 2.15 and 1 at 2.21 Å). The shortest Co–Si distance is 2.70 Å, Co–Co 2.99 Å and Si–Si 3.63 Å.", "Formation energy: −2.406 eV per atom, from hcp Co (space group P6_3/mmc, antiferromagnetic in the lowest state that our search found in r²SCAN0, unlike the real metal), Si (space group Fd-3m) and O₂ molecules.", "Magnetism: ferrimagnetic, with a net moment of 1.50 μB per formula unit (μ₀M = 0.240 T). Spins are opposed in half of the Co1–Co1 pairs at 2.99 Å and in 1/4 of the Co1–Co2 pairs at 3.19 Å. The moments within atomic spheres, whose radii are about 0.4 of each atom's shortest bond and so grow with it, are Co1 2.66 and −2.66; Co2 ±2.66; O1 0.03; O2 0.09 and −0.02; O3 0.03 and −0.03 μB. r²SCAN searched the magnetic orders from 39 collinear starts, and its best with opposed spins was then relaxed in r²SCAN0, as were parallel spins. In r²SCAN0 it lies 3.1 meV per Co below them. In r²SCAN itself, the best order with opposed spins lies 10.0 meV per Co below parallel spins.", "This order strains the crystal by up to 0.3% and shifts atoms by up to 0.01 Å, which is averaged out in the structure above. Before that averaging, Co2 has 6 O at 2.06 to 2.22 Å.", "r²SCAN had relaxed the crystal to 10.44 Å³ per atom.", "Band gap (r²SCAN0): 5.57 eV, from the top of the valence bands at Γ in the majority spin to the bottom of the conduction bands at Γ in the other. The least direct gap within one spin is 5.67 eV, at Γ. On this structure r²SCAN's gap is 1.22 eV, from the zone-boundary point k = (0, 0.5, 0) to Γ, and its least direct gap within one spin is 1.31 eV. Here k is in the reciprocal axes of the conventional cell."]}, "run_times": {"this_calculation": ["The learned potential PET-OMat, first guess at the structure, which DFT may not use (28 atoms): 12 s on 4 vCPUs (Intel Xeon).", "r²SCAN single point, 22 runs (28 atoms): from 16 s (24 k-points, light settings) to 62 s (24 k-points, spin-polarised, light settings) on 4 vCPUs, summing to 13 min.", "r²SCAN single point, 28 runs (spin-polarised): from 7 s (28 atoms, 24 k-points, light settings) to 92 s (56 atoms, 72 k-points) on 16 vCPUs, summing to 10 min.", "r²SCAN relaxation, 11 runs (spin-polarised): from 19 s (28 atoms, 64 k-points, 2 steps) to 2.4 min (28 atoms, 144 k-points, 2 steps) on 16 vCPUs, summing to 8.4 min.", "r²SCAN single point, 3 runs (28 atoms, 24 k-points, spin-polarised, light settings): 1.9 to 5.9 min each on 4 vCPUs (Intel Xeon), summing to 10 min.", "r²SCAN0 single point, 2 runs (28 atoms, 16 k-points, spin-polarised): 75 s to 2.8 min each on 16 vCPUs.", "PBEsol+U single point, 4 runs (28 atoms, spin-polarised): from 13 s (8 k-points) to 27 s (12 k-points) on 4 vCPUs, summing to 81 s.", "PBEsol+U search for the lowest filling of the orbitals, 2 runs (28 atoms, spin-polarised, light settings): 3.7 min (12 k-points) and 6.8 min (8 k-points) on 4 vCPUs (AMD EPYC).", "r²SCAN0 single point, 2 runs (28 atoms, 16 k-points, spin-polarised): 7.6 to 8.0 min each on 16 vCPUs (AMD EPYC).", "r²SCAN0 relaxation, 2 runs (28 atoms, 16 k-points, spin-polarised, 5 steps): 4.0 to 5.8 min each on 16 vCPUs (Intel Xeon).", "r²SCAN single point with band energies, 2 runs (28 atoms, 128 k-points, spin-polarised): 35 s (bands at 38 k-points) and 72 s (bands at 140 k-points) on 16 vCPUs.", "r²SCAN0 single point with band energies (28 atoms, 24 k-points, bands at 3 k-points, spin-polarised): 4.0 min on 16 vCPUs (Intel Xeon).", "Together these used 17 vCPU-hours."]}}